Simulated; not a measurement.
{"formula": "Co3Ga2Al", "space_group": "P4/mmm", "property": "Bader charges", "method": {"name": "r²SCAN, with Bader's analysis of the density", "program": "our DFT code", "known_error": "In our tests on over 100 crystals, our DFT code's and VASP's mean charges of an element differed by 0.01 e in the median, and by about 0.3 e at most, in perchlorates, where our DFT code's match a calculation with all the electrons."}, "notes": ["Sites are numbered by element in the order of the structure's list, and are given only where an element's atoms differ by 0.05 e or more.", "A Bader charge is not an oxidation state: in a salt it's usually smaller, and in an alloy it also counts how the atoms share the space.", "Our own script averages the atoms' charges, and gives any maximum of the density on a bond between two like atoms of a non-metal or metalloid to those atoms.", "Electrons between the atoms, as in an electride, count as an atom's unless the density has a maximum there.", "The remaining notes are on the crystal's structure and ground state.", "r²SCAN can give a metal moments that are too large, or that the real one lacks, and can choose the wrong order."], "structure": {"cell": {"a": 2.872, "c": 8.395}, "sites": [["Co", "1a", 0, 0, 0], ["Co", "2g", 0, 0, 0.3332], ["Ga", "2h", 0.5, 0.5, 0.168], ["Al", "1d", 0.5, 0.5, 0.5]], "relaxed_in": "r²SCAN", "starting_structure": "a calculated one from the Open Quantum Materials Database"}, "values": {"mean_charges_e": {"Co": -0.86, "Ga": 0.29, "Al": 2.01}, "charges_of_unlike_sites_e": {"Co1": -0.33, "Co2": -1.13}, "mean_basin_volumes_Å3": {"Co": 13.8, "Ga": 11.4, "Al": 5.1}}, "ground_state": {"method": "r²SCAN", "program": "our DFT code", "energy_above_hull_meV_per_atom": 0, "magnetic_order": "antiferromagnetic"}, "run_times": {"this_property": ["Our DFT code, r²SCAN single point with Bader charges (12 atoms, 576 k-points, spin-polarised): 33 s on 16 vCPUs (AMD EPYC)."]}}